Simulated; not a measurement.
{"formula": "Pd3ZnB", "space_group": "Cmmm", "property": "orbital make-up of the electronic states", "method": {"name": "r²SCAN, with Löwdin's projections of the states", "program": "our DFT code", "known_error": "In our tests on 61 crystals, our DFT code and VASP agreed within 0.05 eV on a centre and 1 point on a share nine times in ten, but another choice of orbitals often changes a share by 10 to 60% of itself, and typically moves a centre by 0.1 eV, or by 0.3 for an early metal's d and 0.7 for a metal's p."}, "notes": ["Our DFT code projects the states on free atoms' orbitals, made orthogonal by Löwdin's method, and our own script averages over energy, so counts and shares are approximate.", "A shell's centre is the mean energy of the middle 80% of its filled states, over all its element's atoms, and its marks are the means around their 10% and 90% points. Its count includes its share of the bonds, so a formally empty shell has one too.", "In our tests against measurement (in arXiv:1505.05245 and arXiv:2007.11150), r²SCAN put the d states of Zn and Cd 1.6 to 3.2 eV too high.", "Energies are from the Fermi level, and states are counted down to −12 eV, or −17 for Zn 3d and B 2p. A shell may have gaps between its marks, so its centre is a mean and needn't be a level. Weight in a distant band can pull a mark far out, and the centre too.", "Densities of states are of both spins, and are converged to about 5%, except beside narrow peaks and in dips. Those at the Fermi level are averaged over about 0.1 eV, so beside a steep edge they take in its tail."], "caution": "Some of these results are doubtful; see the notes after them.", "structure": {"cell": {"a": 7.926, "b": 11.051, "c": 3.119}, "sites": [["Pd", "4i", 0, 0.315, 0], ["Pd", "8q", 0.2054, 0.1261, 0.5], ["Zn", "2a", 0, 0, 0], ["Zn", "2c", 0.5, 0, 0.5], ["B", "4e", 0.25, 0.25, 0]], "relaxed_in": "r²SCAN", "starting_structure": "a calculated one from the Alexandria database"}, "values": {"filled_shells": {"Pd 4d": {"electrons_per_atom": 9.3, "centre_eV": -3.56, "lower_mark_eV": -6.0, "upper_mark_eV": -1.8}, "Zn 3d": {"electrons_per_atom": 10.0, "centre_eV": -7.35, "lower_mark_eV": -7.6, "upper_mark_eV": -6.7}, "B 2p": {"electrons_per_atom": 2.4, "centre_eV": -4.96, "lower_mark_eV": -6.8, "upper_mark_eV": -1.2}}, "states_at_the_fermi_level_per_eV_per_atom": 0.29, "mean_states_per_eV_per_atom_in_ranges_from_the_fermi_level": {"−1.5 to 0 eV": 0.29, "−0.3 to 0 eV": 0.26, "0 to 0.3 eV": 0.27, "0 to 1.5 eV": 0.27}, "shares_at_the_fermi_level_percent": {"Pd 4d": 35, "B 2p": 15, "the rest": 50}, "states_at_the_fermi_level_per_eV_per_atom_of_its_element": {"Pd 4d": 0.17, "Zn 3d": 0.007, "B 2p": 0.22}}, "ground_state": {"method": "r²SCAN", "program": "our DFT code", "energy_above_hull_meV_per_atom": 63, "magnetic_order": "none"}, "notes_on_the_results": {"notes": ["Within 1.5 eV of the Fermi level the density of states, per eV and atom and averaged over about 0.1 eV, is highest (0.53) at the lower end of that range. Within 1.5 eV of the Fermi level it is lowest (0.22) at +0.60 eV.", "The rest of the states lies in shells that aren't named, such as most elements' outer s, or in no orbital, as between the atoms. At the Fermi level it is so large that the named shells are a poor description. Most metals' empty p shells aren't projected on, so their neighbours' counts and shares take in part of that weight."]}, "run_times": {"this_property": ["Our DFT code, r²SCAN single point with density of states (10 atoms, 396 k-points, 2,100-point k-mesh for the density of states): 22 s on 16 vCPUs (AMD EPYC)."]}}